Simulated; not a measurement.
{"formula": "PbS", "space_group": "Fm-3m", "property": "sound speeds, the Debye temperature, and rough estimates of the thermal conductivity", "method": {"name": "Christoffel's equation for sound, starting from the crystal as relaxed in r²SCAN+D3", "program": "dft", "run_in": "r²SCAN+D3", "by_quantity": ["Debye temperature, longitudinal speed of sound, transverse speed of sound: r²SCAN+D3, from the elastic constants"], "in_general": "The elastic constants, from strained cells in the ground state's own method, give the speeds and the Debye temperature. Cahill's model gives the conductivity of a glass, and Slack's formula a rough one for the crystal, with no scattering calculated and the anharmonicity guessed from Poisson's ratio. In our test on 51 measured crystals, with r²SCAN's elastic constants, Slack's was typically off by a factor of 2.6, either way. The ground state's own program gives the stresses. Our own scripts fit the elastic constants to them, and apply the published formulas."}, "structure": {"cell": {"a": 5.94}, "sites": [["Pb", "4a", 0, 0, 0], ["S", "4b", 0.5, 0.5, 0.5]], "relaxed_in": "r²SCAN+D3", "starting_structure": "a measured one from the Crystallography Open Database"}, "values": {"longitudinal_sound_speed_of_a_polycrystal_in_km/s": 3.72, "shear_sound_speed_of_a_polycrystal_in_km/s": 2.1, "Debye_mean_of_the_sound_speeds_in_km/s": 2.25, "highest_sound_speed_in_any_direction_in_km/s": 4.42, "lowest_sound_speed_in_any_direction_in_km/s": 1.64, "acoustic_impedance_of_a_polycrystal_in_MRayl": 28.2, "Debye_temperature_from_the_elastic_constants_in_K": 225, "least_lattice_thermal_conductivity_at_300_K_by_Cahill's_model_in_W/(m_K)": 0.48, "lattice_thermal_conductivity_at_300_K_by_Slack's_formula_in_W/(m_K)": 10.8}, "notes_on_the_results": {"notes": ["Sound, from the elastic constants by the DFT code's r²SCAN+D3: in a polycrystal 3.72 km/s lengthwise and 2.10 in shear, from a bulk modulus of 60.3 GPa, a shear modulus of 33.3 GPa and a density of 7.58 g/cm³. Its acoustic impedance is 28.2 MRayl.", "The three waves' speeds in km/s are 4.42, 1.64 and 1.64 along a. Over all directions they range from 1.64 to 4.42.", "Debye temperature: 225 K, from a mean speed of 2.25 km/s, which is over the single crystal's directions and weights the slowest waves most.", "Cahill's model gives 0.48 W/(m K) at 300 K for the conductivity that its lattice would have as a glass, which is roughly the least that it could have.", "Slack's formula gives 11 W/(m K) at 300 K, for 2 atoms in the primitive cell and a Grüneisen parameter of 1.58, which is only guessed from Poisson's ratio, 0.27. No scattering of phonons was calculated."]}, "run_times": {"this_calculation": ["r²SCAN+D3 relaxation in a fixed cell for the elastic constants, 2 runs (2 atoms, 1,024 k-points, 1 step): 5 to 6 s each on 4 vCPUs (Intel Xeon)."]}}